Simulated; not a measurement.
{"material": "amorphous Zn₆₂In₃₈ oxide", "nominal_atomic_percent": {"In": 17.35, "O": 54.34, "Zn": 28.31}, "how_its_cells_were_made": "The learned potential PET-MAD-S 1.6 cooled 6 melts of about 102 atoms (starting temperature 2900 to 3400 K) at 63 to 590 K/ps, with its pressure corrected to DFT's, to 45% of their starting temperature, and then to 300 K in a few ps. VASP, in r²SCAN+rVV10 without spin, then relaxed each glass's atoms and volume at 0 K. Springs kept the hot anions from pairing. So fast a quench leaves more disorder than a real glass has, and the composition may really crystallise or unmix.", "cell": "Number 6 of 6. One cell's values scatter about the glass's.", "atoms_in_the_cell": {"In": 18, "O": 56, "Zn": 29}, "structure": {"method": "A learned potential's quench, last relaxed in r²SCAN+rVV10 by our DFT code.", "cubic_cell_side_angstrom": 10.921, "positions_angstrom": {"In": [[10.29, 7.11, 3.24], [4.29, 6.26, 0.02], [8.0, 9.67, 4.03], [6.07, 1.01, 10.41], [7.65, 6.85, 1.63], [5.37, 7.82, 4.57], [0.33, 2.01, 6.77], [7.0, 4.38, 6.42], [0.52, 2.3, 10.29], [0.39, 10.29, 4.08], [1.75, 6.71, 8.12], [2.84, 1.14, 8.75], [4.78, 6.73, 7.7], [2.85, 8.21, 2.28], [7.39, 8.76, 9.89], [9.8, 5.04, 8.48], [10.38, 7.56, 0.03], [1.99, 2.21, 3.62]], "O": [[0.92, 9.11, 10.69], [8.42, 6.94, 10.23], [7.57, 1.87, 0.71], [7.09, 0.73, 4.04], [4.3, 9.44, 3.43], [6.33, 3.27, 3.36], [9.27, 6.51, 6.85], [2.72, 4.04, 4.52], [9.39, 3.04, 2.36], [9.83, 8.73, 4.81], [6.9, 8.96, 5.68], [3.68, 9.49, 0.87], [4.94, 0.29, 6.23], [2.53, 6.5, 1.12], [6.66, 10.11, 0.31], [10.74, 5.89, 1.34], [10.0, 3.72, 10.12], [7.82, 4.44, 8.31], [4.88, 1.52, 1.19], [1.21, 6.8, 6.11], [4.0, 8.19, 6.33], [9.36, 1.06, 6.52], [5.91, 7.42, 0.52], [9.29, 8.24, 1.7], [2.16, 3.85, 10.08], [9.48, 0.09, 3.3], [1.74, 0.21, 2.6], [1.72, 3.5, 1.98], [10.41, 0.74, 0.26], [7.29, 4.86, 0.78], [1.11, 8.31, 3.35], [3.88, 1.39, 3.82], [6.14, 6.24, 6.07], [3.35, 7.34, 9.3], [6.33, 8.16, 8.2], [0.83, 8.73, 7.86], [5.44, 3.07, 6.28], [3.66, 6.78, 3.73], [2.46, 2.24, 7.02], [0.63, 0.94, 8.59], [9.05, 9.55, 8.86], [1.99, 9.9, 5.4], [4.19, 4.47, 1.22], [5.25, 5.33, 9.31], [2.3, 1.21, 10.82], [3.24, 5.2, 7.42], [6.73, 8.33, 2.99], [6.7, 0.38, 8.49], [4.65, 2.24, 9.18], [8.5, 3.56, 5.26], [0.07, 5.28, 4.1], [0.32, 6.22, 9.49], [3.55, 10.15, 8.62], [0.37, 1.57, 4.73], [0.05, 4.14, 6.91], [8.39, 6.02, 3.42]], "Zn": [[1.07, 10.74, 0.86], [8.94, 1.59, 4.69], [7.12, 5.43, 9.82], [1.26, 5.24, 0.19], [8.07, 4.12, 3.39], [10.53, 8.05, 6.49], [7.64, 7.52, 6.75], [2.53, 9.49, 7.17], [3.73, 0.21, 2.12], [8.67, 3.51, 0.52], [9.22, 1.08, 1.67], [3.57, 3.6, 6.2], [3.23, 2.8, 0.68], [5.54, 1.6, 7.53], [6.54, 1.49, 2.36], [5.57, 1.82, 4.73], [5.57, 9.13, 1.57], [10.9, 10.05, 9.13], [3.07, 5.08, 2.8], [5.66, 9.72, 7.17], [5.88, 3.92, 1.68], [1.4, 4.98, 5.54], [3.77, 4.02, 8.95], [9.7, 5.07, 5.51], [2.87, 9.08, 10.09], [8.5, 0.15, 7.86], [3.7, 10.67, 4.89], [10.87, 4.23, 2.45], [2.39, 7.84, 5.0]]}}, "density": {"method": "The volume that VASP's r²SCAN+rVV10 gave after the learned potential's quench.", "known_error": "It was 4% from the measured density (root mean square) in 45 oxide glasses and dense films.", "g_per_cm3": 6.19}, "thermal_conductivity": {"method": "Calculated by the harmonic theory of Allen and Feldman, in r²SCAN+rVV10 without spin, by our plane-wave PAW DFT code. That relaxed the cell's atoms again at its volume, to 0.003 eV/Å, and found its force constants by perturbation theory, at 500 eV and Γ. They were interpolated to 4×4×4 wavevectors, with the long-ranged forces of the Born charges. A mode's diffusivity sums its couplings to the others by the heat flux, and we gave that sum's delta function a Gaussian's standard deviation of 0.88 meV, which is four spacings of the lower half of the modes. The modes have Bose–Einstein statistics, and the structure is frozen at every temperature. Anharmonicity, the long free paths of sound waves, any electrons' heat and a film's interfaces are left out.", "known_error": "It usually reads low, and it failed its check on films. For about 55 bulk oxide glasses at room temperature, it gave a median 0.8 of the measured value, and 0.65 to 1.1 for eight in ten. About a quarter of those were measured as diffusivities, which we multiplied by our own heat capacities. For 19 oxide and nitride films the median was 0.8 too, but that range was 0.5 to 1.6, and it predicted the changes between one laboratory's films no better than assuming none. In–Zn and In–Ga–Zn oxides read 0.45 to 0.75, and no oxide of Hf or Zr could be checked. Other temperatures are nearly unchecked, and the cold values can be much lower still, as Si₃N₄'s was at 100 K.", "at_300_k_w_per_m_k": 0.797, "along_x_y_and_z_at_300_k_w_per_m_k": [0.82, 0.742, 0.828], "by_temperature_w_per_m_k": {"100 K": 0.48, "150 K": 0.611, "200 K": 0.699, "250 K": 0.757, "300 K": 0.797, "400 K": 0.844, "500 K": 0.869, "600 K": 0.884}}, "dielectric_response": {"method": "Perturbation theory in r²SCAN+rVV10 by our DFT code, on a shifted 2×2×2 mesh, with the ions' part from the harmonic modes at Γ. One soft mode can dominate that part in a cell.", "known_error": "These weren't themselves checked against measurements. In 356 oxide cells both constants were a median 2% above those of a method in VASP, whose static constant erred by about 25% against measured oxides. That one was 1.6 to 1.8 times too high for five of nine films with much La or Zr, and only 0.4 to 0.6 of the four highest measured constants, those of Nb₂O₅, SrTa₂O₆, LaLuO₃ and a bismuth borate.", "electronic_dielectric_constant": 4.5, "static_dielectric_constant": 14.0, "mean_born_charges_e": {"In": 3.16, "O": -2.12, "Zn": 2.13}}, "notes_on_the_results": {"remarks": ["1 of the 6 melts showed Bragg peaks at first, and ended amorphous only when cooled again, faster."]}, "run_times": ["r²SCAN+rVV10 relaxation, perturbation theory with a field and Allen–Feldman sums in our DFT code (103 atoms): 727 s on 16 vCPUs (AMD EPYC)."]}